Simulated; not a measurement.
{"series": "The Mo vacancy on Mo3Al (A15)", "what_changes": "the face", "about": "These values are gathered from the members' own records, and the series may have further members that aren't given here. A pair of members is compared in the methods that have both. The methods disagree on it if two put it in opposite orders, each by more than any stated margin, and it's otherwise too close to tell if one is within that margin. Signs are counted likewise. A percentage is null where the mean size is within the margin. Agreement between methods doesn't show that they're right.", "quantities": [{"quantity": "its migration barrier in the easiest direction, in eV", "methods_and_checks": ["Plane-wave DFT, on the structures of each member's meta-GGA, which began from a learned potential's search. PBEsol and RPBE are single points. A migration barrier is the highest saddle of the lowest route found on which the defect advances without end, over the lowest form that has the same atoms, which needn't lie on that route. The faces are bare and relaxed, and are ideal cuts unless a note says otherwise. A plane's energy here is the mean of an ideal cut's two sides, so a single face of another plane can be lower. This method missed its lab check. The main method differed from 11 measured barriers of a metal's own adatom, on faces of Al, Cu, Ir, Rh and W, by 22% on average (9 too high), and gave no value for 1 more. Our limit for passing is 20%. Vacancies, formation energies and compounds' faces are unchecked."], "members": [{"member": "(100)", "note": "Its cell has 64 sites. Some of its structures, but not all, have moments on the slab's held underside, and their magnetism lowers them by up to 0.09 eV in r²SCAN. So that much of its energies' differences may not be the defect's own. The search found other magnetic states, lower by up to 0.09 eV in r²SCAN. Their energies are used, but their structures weren't relaxed again. r²SCAN tends to overstate metals' magnetism. In r²SCAN the Al adatom on (100) forms for under 0.15 eV, so in equilibrium this face wouldn't stay as it was cut.", "r²SCAN": 1.46, "PBEsol": 1.49, "RPBE": 1.41}, {"member": "(111)"}, {"member": "(210)"}, {"member": "(211)"}]}, {"quantity": "its activation energy in the easiest direction, with its effective formation from the bulk at the exact composition, in eV", "methods_and_checks": ["Plane-wave DFT, on the structures of each member's meta-GGA, which began from a learned potential's search. PBEsol and RPBE are single points. A migration barrier is the highest saddle of the lowest route found on which the defect advances without end, over the lowest form that has the same atoms, which needn't lie on that route. The faces are bare and relaxed, and are ideal cuts unless a note says otherwise. A plane's energy here is the mean of an ideal cut's two sides, so a single face of another plane can be lower. This method missed its lab check. The main method differed from 11 measured barriers of a metal's own adatom, on faces of Al, Cu, Ir, Rh and W, by 22% on average (9 too high), and gave no value for 1 more. Our limit for passing is 20%. Vacancies, formation energies and compounds' faces are unchecked."], "members": [{"member": "(100)", "note": "Its cell has 64 sites. Some of its structures, but not all, have moments on the slab's held underside, and their magnetism lowers them by up to 0.09 eV in r²SCAN. So that much of its energies' differences may not be the defect's own. The search found other magnetic states, lower by up to 0.09 eV in r²SCAN. Their energies are used, but their structures weren't relaxed again. r²SCAN tends to overstate metals' magnetism. In r²SCAN the Al adatom on (100) forms for under 0.15 eV, so in equilibrium this face wouldn't stay as it was cut.", "r²SCAN": 2.5, "PBEsol": 2.58, "RPBE": 2.36}, {"member": "(211)"}]}]}